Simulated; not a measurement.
{"formula": "ThPtAl", "space_group": "P-62m", "property": "relaxed structure and formation energy", "method": {"name": "r²SCAN", "program": "our DFT code", "known_error": "On alloys and other crystals with few anions or none in our tests, it missed measured formation enthalpies by 0.05 eV per atom and volumes by 1.5% on average. Its competing phases and elements may have used one too. Put on one zero, their energies agreed within 0.13 meV per atom in nine of ten, but about one magnetic run in fifty ended in another state."}, "notes": ["A learned potential took the relaxation's first steps, and DFT finished it. No distortion of lower symmetry was looked for, except any that an order of spins or orbitals brings, so the crystal may be unstable against one.", "The values with spin–orbit coupling rest on a further run, with no atom moved. All the others leave it out. In our tests on ThN and ThTe, the coupling raised the formation energy by 0.01 eV per atom in our DFT code, but by 0.06 and 0.03 in VASP.", "The hull is built from a list of measured and predicted phases of these elements, in the same method. Most of those were relaxed by a learned potential and then loosely by DFT, which in a few left the potential's cell as it was.", "In our tests the cohesive energies of 22 transition metals missed by 0.4 eV per atom on average, and a compound carries its elements' errors in proportion.", "In our tests the cohesive energies of Th to Cm missed by up to 1 eV per atom.", "The states at the Fermi level are averaged over about 0.1 eV.", "A label such as Pt1 counts that element's sites, in the structure's order.", "The formation energy is relative to fcc Th, fcc Pt and fcc Al.", "Thorium has no stable isotope, so this crystal is radioactive."], "caution": "Some of these results are doubtful; see the notes after them.", "values": {"formation_energy_eV_per_atom": -1.154, "energy_above_hull_meV_per_atom": 0, "cohesive_energy_eV_per_atom": 6.23, "band_gap_eV": 0.0, "states_at_fermi_level_per_eV_per_atom": 0.33, "unenhanced_sommerfeld_coefficient_mJ_per_K2_per_mol_of_atoms": 0.77, "density_g_per_cm3": 11.76, "volume_Å3_per_atom": 21.37, "magnetic_order": "none", "formation_energy_with_spin_orbit_eV_per_atom": -1.168, "band_gap_with_spin_orbit_eV": 0.0, "states_at_fermi_level_with_spin_orbit_per_eV_per_atom": 0.26, "dimensions_of_bonding": 3, "is_polar": false, "nearest_neighbours_Å": {"Pt–Al": 2.68, "Th–Pt": 3.02}, "neighbours": {"Th": "5 Pt (4 at 3.02 and 1 at 3.07 Å), 6 Al (2 at 3.29 and 4 at 3.38 Å) and 4 Th at 3.78 Å", "Pt1": "6 Al at 2.68 Å and 3 Th at 3.07 Å", "Pt2": "3 Al at 2.88 Å and 6 Th at 3.02 Å", "Al": "4 Pt (2 at 2.68 and 2 at 2.88 Å), 2 Al at 2.91 Å and 6 Th (2 at 3.29 and 4 at 3.38 Å)"}, "lowest_mixture_of_other_formulas": [{"formula": "Th3Pt4Al4", "space_group": "Immm", "share_of_atoms": 0.611, "formation_energy_eV_per_atom": -1.196, "structure_is_by_analogy": true}, {"formula": "ThPt", "space_group": "Cmcm", "share_of_atoms": 0.222, "formation_energy_eV_per_atom": -1.308, "structure_is_from": "the Materials Project"}, {"formula": "ThAl2", "space_group": "P6/mmm", "share_of_atoms": 0.167, "formation_energy_eV_per_atom": -0.5, "structure_is_from": "the Materials Project"}], "energy_above_that_mixture_meV_per_atom": -50}, "structure": {"cell": {"a": 7.296, "c": 4.172}, "sites": [["Th", "3f", 0.4209, 0, 0], ["Pt", "1a", 0, 0, 0], ["Pt", "2d", "1/3", "2/3", 0.5], ["Al", "3g", 0.7696, 0, 0.5]], "relaxed_in": "r²SCAN", "before_relaxation": {"source": "a calculated one from the Materials Project", "space_group": "P-62m", "cell": {"a": 7.299, "c": 4.168}, "sites": [["Th", "3f", 0.4205, 0, 0], ["Pt", "1a", 0, 0, 0], ["Pt", "2d", "1/3", "2/3", 0.5], ["Al", "3g", 0.7696, 0, 0.5]]}}, "notes_on_the_results": {"notes": ["Learned potentials relaxed some other structures of this formula and put them higher, and DFT didn't calculate them, so one may still be lower. The nearest is in space group Pnma, and is estimated to lie about 40 meV per atom higher.", "The relaxed crystal is itself among the listed phases, one from the Materials Project, and the Materials Project or the COD lists a sample in its space group.", "No lower state came from starting with parallel or opposed spins."]}, "run_times": {"relaxation_and_ground_state": ["Our DFT code, r²SCAN single point, 11 runs: from 13 s (9 atoms, 225 k-points, light settings) to 43 s (18 atoms, 5×5×5 k-mesh, spin-polarised, light settings) on 4 vCPUs, summing to 5.0 min.", "Our DFT code, r²SCAN single point, 3 runs (18 atoms, spin-polarised, light settings): from 31 s to 33 s (both of those: 180 k-points) on 16 vCPUs (AMD EPYC), summing to 97 s.", "Our DFT code, r²SCAN relaxation (9 atoms, 225 k-points, 5 steps): 22 s on 4 vCPUs (AMD EPYC).", "Our DFT code, r²SCAN relaxation (9 atoms, 588 k-points, 5 steps): 19 s on 16 vCPUs (AMD EPYC).", "Our DFT code, r²SCAN single point with band energies (9 atoms, 360 k-points, bands at 120 k-points): 12 s on 16 vCPUs (AMD EPYC).", "Our DFT code, r²SCAN single point with density of states (9 atoms, 112 k-points, 896-point k-mesh for the density of states): 23 s on 4 vCPUs (AMD EPYC).", "Our DFT code, r²SCAN+SOC single point with density of states (9 atoms, 112 k-points, 896-point k-mesh for the density of states): 35 s on 16 vCPUs (AMD EPYC).", "Together these used 66 vCPU-minutes."]}}